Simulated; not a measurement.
{"property": "formation energy and charge levels of a defect in a 2D semiconductor or insulator", "host": "monolayer WTe₂ (2H)", "formula": "WTe2", "defect": "Ti on a site of W", "symbol": "Ti_W", "series": ["Atoms on a site of W, in monolayer WTe₂, with what is put in changing", "Monolayers with Ti on the site of a cation, with the host changing"], "method": "Plane-wave PAW DFT in our DFT code, on a free-standing monolayer that repeats only in its plane, with no symmetry and no vibrations. r²SCAN+rVV10 made 64 rough relaxations in a cell of 36 sites at one k-point, from different sites, remade bonds, random moves and net spins, and from the lowest neutral shapes among 120 relaxations in the learned potential PET-MAD and in another. r²SCAN+rVV10 relaxed the lowest few at each charge in the main cell of 108 sites at Γ, and HSE06, which has no dispersion here, relaxed the lowest few of those, and each charge's shape at the next. r²SCAN+rVV10 also tried HSE06's lowest. rev-vdW-DF2 relaxed only r²SCAN+rVV10's lowest, or failing that HSE06's. Each of these three functionals has its own lattice, which is held. Forces were brought under 0.025 eV/Å. The charges from −2 to +2 were tried. The screened hybrid is a single point on HSE06's structure. It is r²SCAN with a share of exact exchange that follows the sheet's calculated screening, from 5% at short range to 100% at long range. Spin–orbit coupling is only in the values that name it, which are single points with any moment along the normal. Each listed charge's lowest state in the main cell was tested by our DFT code's search for lower electronic states. A charged cell is corrected to a lone defect by our own form of the dielectric-slab correction (after Komsa and others, Phys. Rev. X 4, 031044), with r²SCAN+rVV10's static polarisabilities and the far atoms' potentials.", "lab_check_and_known_error": "This kind missed its lab check for levels, sites and ionisation energies, and passed it for the type of doping. The levels were measured by tunnelling in Mo and W dichalcogenides on substrates, while these sheets are free, and are themselves uncertain by 0.1 to 0.35 eV. With spin–orbit shifts added, HSE06's one-electron levels missed 21 measured depths by 0.30 eV on average (14% of the gap, against a mark of 10%), mostly by being shallower, and ordered 87% of clearly different pairs rightly. Its charge transition levels missed 12 by 0.29 eV (15%), the screened hybrid's by 0.27 (14%), and both ordered only 55% rightly. HSE06 had the measured type of doping in 24 of 26 cases, and the site, shape or spin in 10 of 14, some of them measured on thicker crystals, and two hosts' ionisation energies missed by 3% on average. Before doubtful measurements were set aside those were 25 of 29, 10 of 15 and, for three hosts, 6%. No formation energy was checked against a measurement. In r²SCAN+rVV10, and mostly in Mo and W dichalcogenides, a cell about twice as large moved formation energies and levels by 0.02 eV on average (under 1% of the mean energy or gap), though a shallow carrier's can move by 0.2. In that functional VASP repeated 49 formation energies to 0.02 eV on average (0.7% of their mean size), and 99 levels to under 0.01 eV (0.3% of the gap). In 59 cases from across this kind, a search with three times the starts found an HSE06 state that was over 0.1 eV lower (4% of a typical gap) at 10 of 195 charges, by up to 0.85 eV, though at none in a Mo or W dichalcogenide.", "definitions": "A defect counts as named while its guests stay near their sites and no other atom leaves its own by most of a bond. Other defects of the same atoms, such as swaps, weren't searched in full. Charge transition levels are thermodynamic, between the lowest shapes and spins found at each charge, and include the weakly screened energy of charging a sheet in vacuum. Of the band gaps, only the screened hybrid's and G₀W₀'s have that energy too, so a level just beyond another method's edge (a negative depth) can be inside a free sheet's gap. The screened hybrid's depths can be a few tenths of an eV too large, as its gap is mostly wider than G₀W₀'s and lacks spin–orbit coupling. A substrate or a dielectric would narrow the gap, and make donors and acceptors shallower. A carrier spreads over the cell if its mean weight on the outer half of the atoms is over 60% of that on all. A charge that is only such a carrier isn't counted, and a method that doesn't hold a charge has no value for its levels. A defect that is positive at mid-gap acts as a donor, and one that is negative as an acceptor, while a neutral one may still be a deep trap. There two charges are given where a level lies within 0.1 eV, and a neutral defect's spread carrier counts as given up. The screening length is 2π times the in-plane polarisability. One-electron levels are Kohn–Sham eigenvalues above that method's valence band, aligned by the far atoms with no charge correction. They're among the ten bands on either side of the last filled one, less those that spread over the cell. Without spin or spin–orbit coupling each holds two electrons. HSE06's solid reservoirs have r²SCAN+rVV10's cells, which are scaled to its own minimum unless they hold layers, chains or molecules. In a limit that is rich in one of the host's elements, the monolayer sets the other's, and no further compound is considered. A method in which the monolayer is unstable against its elements has no such limits. Heights count from the bent sheet, and nearest atoms are in Å from the defect's middle, with z along the normal. Moments are Hirshfeld's. A small v is a vacancy.", "notes": ["This semiconducting 2H form of WTe₂ is metastable. In r²SCAN+rVV10 the 1T′ monolayer is 0.12 eV lower for each formula unit.", "Ti_W(+1) has another spin within 0.05 eV in HSE06, so its spin is undecided.", "Ti_W(0) has another spin within 0.05 eV in HSE06, so its spin is undecided.", "Ti_W(0) ended with other moments in r²SCAN+rVV10 with spin–orbit coupling than it started with.", "At the charge +2, HSE06 didn't hold a further hole at the defect."], "host_values": {"lattice_constants_Å": {"HSE06": [3.52], "r²SCAN+rVV10": [3.538], "rev-vdW-DF2": [3.541]}, "bonds_in_HSE06_Å": {"W–Te": [2.71]}, "band_gap_eV": {"HSE06": 1.53, "screened hybrid": 1.9, "r²SCAN+rVV10": 1.18, "rev-vdW-DF2": 1.1, "r²SCAN+rVV10 with spin–orbit coupling": 0.86, "G₀W₀ from r²SCAN, on HSE06's structure": 1.71}, "valence_band_from_the_vacuum_eV": {"HSE06": -5.0, "screened hybrid": -5.2, "r²SCAN+rVV10": -4.88, "rev-vdW-DF2": -4.9, "r²SCAN+rVV10 with spin–orbit coupling": -4.59}, "static_screening_length_in_r²SCAN+rVV10_Å": 61.4, "carriers_trapped_by_the_perfect_sheet": {"about": "In the same cells and methods, the sheet with no defect was searched for a pair of holes or of electrons that traps itself, from joined atoms and broken bonds, and in HSE06 for a single carrier, from a few distortions. A positive depth means that they are lower trapped than in the band, and a negative one that the state is metastable. No barrier to trapping was calculated, and none of this was checked against a measurement.", "states": [{"carriers": "an electron", "structure_in_HSE06": "No bond is made or broken. The largest moment is 0.49 μB, on W.", "transition": "(0/-1)", "below_the_conduction_band_eV": {"HSE06": -0.28, "screened hybrid": -0.08}}]}, "formation_energy_eV_per_formula_unit": {"HSE06": -0.39, "r²SCAN+rVV10": 0.01, "rev-vdW-DF2": 0.06}}, "formation_energy_when_neutral_eV": {"from hcp Ti and bcc W": {"HSE06": -1.15, "r²SCAN+rVV10": -1.31, "rev-vdW-DF2": -1.07}, "on the two limits": "They are lower bounds, since a guest's own compounds with the host's elements may form first, which can raise them by several eV.", "W-rich, with Ti from hcp Ti": {"HSE06": -1.15}, "Te-rich, with Ti from hcp Ti": {"HSE06": -1.54}}, "charge_with_the_Fermi_level_at_mid_gap": {"HSE06": "-1", "screened hybrid": "-1", "r²SCAN+rVV10": "-1", "rev-vdW-DF2": "-1"}, "charges_stable_within_the_gap": {"HSE06": [0, -1, -2], "screened hybrid": [1, 0, -1, -2]}, "charge_transition_levels": [{"transition": "(+1/0)", "from_the_vacuum_eV": {"HSE06": -5.06, "screened hybrid": -5.04, "r²SCAN+rVV10": -5.04, "rev-vdW-DF2": -5.12}, "above_the_valence_band_eV": {"HSE06": -0.06, "screened hybrid": 0.16, "r²SCAN+rVV10": -0.16, "rev-vdW-DF2": -0.22}, "below_the_conduction_band_eV": {"HSE06": 1.59, "screened hybrid": 1.74, "r²SCAN+rVV10": 1.34, "rev-vdW-DF2": 1.32}}, {"transition": "(0/-1)", "from_the_vacuum_eV": {"HSE06": -4.4, "screened hybrid": -4.4, "r²SCAN+rVV10": -4.42, "rev-vdW-DF2": -4.48, "r²SCAN+rVV10 with spin–orbit coupling": -4.23}, "above_the_valence_band_eV": {"HSE06": 0.59, "screened hybrid": 0.8, "r²SCAN+rVV10": 0.46, "rev-vdW-DF2": 0.42, "r²SCAN+rVV10 with spin–orbit coupling": 0.36}, "below_the_conduction_band_eV": {"HSE06": 0.93, "screened hybrid": 1.1, "r²SCAN+rVV10": 0.71, "rev-vdW-DF2": 0.68, "r²SCAN+rVV10 with spin–orbit coupling": 0.49}}, {"transition": "(-1/-2)", "from_the_vacuum_eV": {"HSE06": -3.69, "screened hybrid": -3.69, "r²SCAN+rVV10": -3.72, "rev-vdW-DF2": -3.78, "r²SCAN+rVV10 with spin–orbit coupling": -3.62}, "above_the_valence_band_eV": {"HSE06": 1.31, "screened hybrid": 1.51, "r²SCAN+rVV10": 1.16, "rev-vdW-DF2": 1.12, "r²SCAN+rVV10 with spin–orbit coupling": 0.97}, "below_the_conduction_band_eV": {"HSE06": 0.22, "screened hybrid": 0.39, "r²SCAN+rVV10": 0.01, "rev-vdW-DF2": -0.02, "r²SCAN+rVV10 with spin–orbit coupling": -0.12}}], "agreement_of_the_methods": "HSE06, r²SCAN+rVV10 and rev-vdW-DF2 agree on the sign of the formation energy from the elements, and span 0.24 eV, or 18% of the largest. HSE06, screened hybrid, r²SCAN+rVV10 and rev-vdW-DF2 agree on its charge at mid-gap. From the vacuum, the 4 functionals' (+1/0) levels span 0.08 eV, or 5% of HSE06's gap. From the vacuum, the 4 functionals' (0/-1) levels span 0.08 eV, or 5% of HSE06's gap. From the vacuum, the 4 functionals' (-1/-2) levels span 0.09 eV, or 6% of HSE06's gap.", "states": [{"charge": 1, "method": "HSE06", "net_spin_μB": 3, "structure": "One Ti lies on a site of W, with 6 Te at 2.74 Å and 6 W at 3.64 Å.", "largest_moments_μB": ["Ti 0.43", "W 0.33", "W 0.33", "W 0.33", "W 0.33", "W 0.33", "W 0.32"], "Bader_charges_e": ["Ti +1.44"], "one_electron_levels_in_the_gap_eV": {"HSE06": ["1.26: up, empty, 78% on W, 22% on Te", "0.51 (×3): down, empty, 59% on W, 30% on Te, 11% on Ti"]}, "charge_correction_eV": 0.63, "nearest_atoms": ["Ti 0.00 0.00 0.00", "Te 0.00 2.09 -1.77", "Te 1.81 -1.05 -1.77", "Te -1.81 -1.04 -1.77", "Te 0.00 2.09 1.77", "Te 1.81 -1.05 1.77", "Te -1.81 -1.05 1.77", "W 3.63 -0.04 0.00", "W 1.85 -3.13 0.00", "W -3.63 -0.03 0.00", "W -1.79 3.17 0.00", "W 1.79 3.17 0.00", "W -1.85 -3.13 0.00"], "next_states_found": [{"higher_by_eV": {"HSE06": 0.02}, "net_spin_μB": 1, "structure": "One Ti lies on a site of W, with 6 Te at 2.73 Å and 6 W at 3.64 Å. Its moments are opposed (a broken-symmetry state), so this isn't a true gap between multiplets."}]}, {"charge": 0, "method": "HSE06", "net_spin_μB": 2, "structure": "One Ti lies 0.06 Å sideways from a site of W, with 6 Te at 2.72 (×4) and 2.76 (×2) Å and 6 W at 3.51 (×2), 3.62 (×2) and 3.69 (×2) Å.", "largest_moments_μB": ["W 0.37", "W 0.37", "W 0.33", "W 0.33", "Ti 0.26", "W 0.05", "W 0.05"], "Bader_charges_e": ["Ti +1.43"], "one_electron_levels_in_the_gap_eV": {"HSE06": ["1.36: up, empty, 76% on W, 22% on Te", "0.58: down, empty, 57% on W, 30% on Te, 13% on Ti", "0.65: down, empty, 59% on W, 30% on Te, 10% on Ti"], "r²SCAN+rVV10 with spin–orbit coupling": ["0.14 (×2): empty"]}, "nearest_atoms": ["Ti 0.00 0.00 0.00", "Te -1.85 -1.07 -1.75", "Te -0.05 2.05 1.79", "Te -0.05 2.05 -1.78", "Te 1.75 -1.06 1.79", "Te 1.75 -1.06 -1.79", "Te -1.85 -1.07 1.76", "W 3.51 0.02 0.00", "W 1.77 3.03 0.00", "W 1.81 -3.13 0.00", "W -1.81 3.14 0.00", "W -3.69 -0.07 0.00", "W -1.91 -3.16 0.00"], "next_states_found": [{"higher_by_eV": {"HSE06": 0.01}, "net_spin_μB": 0, "structure": "One Ti lies 0.05 Å sideways from a site of W, with 6 Te at 2.72 (×4) and 2.76 (×2) Å and 6 W at 3.50 (×2), 3.61 (×2) and 3.69 (×2) Å. Its moments are opposed (a broken-symmetry state), so this isn't a true gap between multiplets."}, {"higher_by_eV": {"HSE06": 0.06}, "net_spin_μB": 0, "structure": "One Ti lies 0.11 Å sideways from a site of W, with 6 Te at 2.67 (×2) and 2.76 (×4) Å and 6 W at 3.42 (×2), 3.57 (×2) and 3.74 (×2) Å."}]}, {"charge": -1, "method": "HSE06", "net_spin_μB": 1, "structure": "One Ti lies 0.06 Å sideways from a site of W, with 6 Te at 2.70 (×2) and 2.74 (×4) Å and 6 W at 3.50 (×2), 3.57 (×2) and 3.68 (×2) Å.", "largest_moments_μB": ["W 0.35", "W 0.34", "Ti 0.10"], "Bader_charges_e": ["Ti +1.42"], "one_electron_levels_in_the_gap_eV": {"HSE06": ["0.15: up, filled, 63% on W, 30% on Te, 7% on Ti", "0.07: down, filled, 59% on W, 30% on Te, 11% on Ti", "0.75: down, empty, 58% on W, 32% on Te, 11% on Ti"], "r²SCAN+rVV10 with spin–orbit coupling": ["0.11: filled", "0.22: empty"]}, "charge_correction_eV": 0.68, "nearest_atoms": ["Ti 0.00 0.00 0.00", "Te 1.73 -1.00 1.82", "Te 1.73 -1.00 -1.81", "Te -0.05 2.09 -1.77", "Te -1.83 -1.01 -1.77", "Te -0.05 2.09 1.78", "Te -1.84 -1.01 1.77", "W 1.71 -3.05 0.00", "W 3.50 0.05 0.00", "W 1.76 3.10 0.00", "W -1.81 -3.08 0.00", "W -1.79 3.21 0.00", "W -3.68 -0.05 0.00"]}, {"charge": -2, "method": "HSE06", "net_spin_μB": 0, "structure": "One Ti lies on a site of W, with 6 Te at 2.72 Å and 6 W at 3.57 Å.", "Bader_charges_e": ["Ti +1.42"], "one_electron_levels_in_the_gap_eV": {"HSE06": ["0.14: filled, 55% on W, 31% on Te, 14% on Ti", "0.27 (×2): filled, 62% on W, 30% on Te, 9% on Ti"], "r²SCAN+rVV10 with spin–orbit coupling": ["0.19 (×2): filled"]}, "charge_correction_eV": 2.71, "nearest_atoms": ["Ti 0.00 0.00 0.00", "Te 0.00 2.06 -1.78", "Te 1.78 -1.03 -1.79", "Te -1.78 -1.02 -1.79", "Te 0.00 2.06 1.79", "Te 1.78 -1.03 1.79", "Te -1.78 -1.03 1.79", "W 1.79 -3.09 0.00", "W 3.57 0.00 0.00", "W -1.79 -3.09 0.00", "W -3.57 0.00 0.00", "W -1.78 3.10 0.00", "W 1.78 3.10 0.00"]}], "lowest_neutral_shapes_of_the_search": [{"method": "r²SCAN+rVV10, roughly, in the small cell", "above_the_lowest_eV": 0.0, "net_spin_μB": 2, "structure": "One Ti lies 0.08 Å sideways from a site of W, with 6 Te at 2.73 (×4) and 2.79 (×2) Å and 6 W at 3.50 (×2), 3.64 (×2) and 3.69 (×2) Å."}, {"method": "r²SCAN+rVV10, roughly, in the small cell", "above_the_lowest_eV": 2.4, "net_spin_μB": 2, "structure": "One W lies 0.09 Å from the sheet's middle plane, in a hollow, with 1 Ti at 2.59 Å, 1 W at 2.68 Å and 6 Te at 2.70 (×3), 2.73, 2.87 and 2.90 Å. One Ti lies 0.40 Å sideways from a site of W, with 5 W at 2.59, 3.27, 3.36, 3.55 and 3.64 Å and 6 Te at 2.64 (×2), 2.82, 2.87 (×2) and 2.89 Å. A site of W is empty, and around it Te–Te is 3.16, 3.51, 3.56, 3.60, 3.65, 3.72, 3.77, 3.81 and 3.94 Å, against 3.54 and 3.60 Å in the perfect sheet. Those two sites are 3.54 Å apart, in one plane of atoms. Of the host's atoms, these have drawn together: Te–Te from 3.60 to 3.16 Å."}], "run_times": ["r²SCAN+rVV10 single point in our DFT code (36 atoms): 15 s on 4 vCPUs (AMD EPYC).", "r²SCAN+rVV10 rough relaxations of the search, up to eight in turn, in our DFT code, 15 runs (36 atoms): 46 to 775 s each on 4 vCPUs (AMD EPYC 9755).", "relaxations with a learned potential, and not DFT (36 atoms): 3 s on one shared H100.", "relaxations with the learned potential PET-MAD, and not DFT (36 atoms): 64 s on 16 vCPUs (AMD EPYC).", "r²SCAN+rVV10 single point in our DFT code, 6 runs (108 atoms): 45 to 333 s each on 16 vCPUs (AMD EPYC, AMD EPYC 9755, Intel Xeon 6975P-C, Intel Xeon Platinum 8259CL).", "r²SCAN+rVV10 relaxation in our DFT code, 8 runs (108 atoms): 112 to 414 s each on 16 vCPUs (AMD EPYC 9755, Intel Xeon 6975P-C, Intel Xeon Platinum 8488C).", "HSE06 single point in our DFT code (108 atoms): 13 s on one H100.", "HSE06 relaxation in our DFT code, 11 runs (108 atoms): 14 to 34 s each on one H100.", "HSE06 search for a lower electronic state in our DFT code, 4 runs (108 atoms): 47 to 61 s each on one H100.", "r²SCAN+rVV10 search for a lower electronic state in our DFT code, 5 runs (108 atoms): 494 to 1,454 s each on 16 vCPUs (AMD EPYC 9755, Intel Xeon 6975P-C).", "screened hybrid single point in our DFT code (108 atoms): 33 s on one H200.", "screened hybrid single point with a search for a lower electronic state in our DFT code, 4 runs (108 atoms): 65 to 141 s each on one H100.", "rev-vdW-DF2 single point in our DFT code (108 atoms): 26 s on 16 vCPUs (AMD EPYC).", "rev-vdW-DF2 relaxation with a search for a lower electronic state in our DFT code, 4 runs (108 atoms): 119 to 525 s each on 16 vCPUs (AMD EPYC 9755, Intel Xeon 6975P-C).", "r²SCAN+rVV10 spin–orbit single point in our DFT code (108 atoms): 17 s on one H200.", "r²SCAN+rVV10 spin–orbit single point with a search for a lower electronic state in our DFT code, 4 runs (108 atoms): 27 to 62 s each on one H100."]}